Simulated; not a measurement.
{"formula": "La2Pt4AuGe3", "space_group": "P-4m2", "property": "relaxed structure and formation energy", "method": {"name": "r²SCAN", "program": "our DFT code", "known_error": "On alloys and other crystals with few anions or none in our tests, it missed measured formation enthalpies by 0.05 eV per atom and volumes by 1.5% on average. Its competing phases and elements may have used any of our builds. Put on one zero, their energies agreed within 0.13 meV per atom in nine of ten, but about one magnetic run in fifty ended in another state."}, "notes": ["A learned potential took the relaxation's first steps, and DFT finished it. No distortion of lower symmetry was looked for, except any that an order of spins or orbitals brings, so the crystal may be unstable against one.", "The values with spin–orbit coupling rest on a further run, with no atom moved. All the others leave it out. In our tests on six compounds, our DFT code and VASP differed by 0.01 eV per atom on average in the coupling's effect on the formation energy.", "The hull is built from a list of measured and predicted phases of these elements, in the same method. Most of those were relaxed by a learned potential and then loosely by DFT, which in a few left the potential's cell as it was.", "In our tests the cohesive energies of 22 transition metals missed by 0.4 eV per atom on average, and a compound carries its elements' errors in proportion.", "The states at the Fermi level are averaged over about 0.1 eV.", "A label such as Pt1 counts that element's sites, in the structure's order.", "The formation energy is relative to double hcp La, fcc Pt, fcc Au and diamond Ge.", "Our list of phases has no other structure of this formula, so none was compared."], "structure": {"cell": {"a": 4.387, "c": 10.368}, "sites": [["La", "2g", 0, 0.5, 0.2554], ["Pt", "1a", 0, 0, 0], ["Pt", "1b", 0.5, 0.5, 0], ["Pt", "2g", 0, 0.5, 0.6446], ["Au", "1c", 0.5, 0.5, 0.5], ["Ge", "1d", 0, 0, 0.5], ["Ge", "2g", 0, 0.5, 0.8774]], "relaxed_in": "r²SCAN", "before_relaxation": {"source": "a calculated one from the Alexandria database", "space_group": "P-4m2", "cell": {"a": 4.413, "c": 10.446}, "sites": [["La", "2g", 0, 0.5, 0.2555], ["Pt", "1a", 0, 0, 0], ["Pt", "1b", 0.5, 0.5, 0], ["Pt", "2g", 0, 0.5, 0.6459], ["Au", "1c", 0.5, 0.5, 0.5], ["Ge", "1d", 0, 0, 0.5], ["Ge", "2g", 0, 0.5, 0.878]]}}, "values": {"formation_energy_eV_per_atom": -0.93, "energy_above_hull_meV_per_atom": 60, "cohesive_energy_eV_per_atom": 5.49, "band_gap_eV": 0.0, "states_at_fermi_level_per_eV_per_atom": 0.45, "unenhanced_sommerfeld_coefficient_mJ_per_K2_per_mol_of_atoms": 1.07, "density_g_per_cm3": 12.26, "volume_Å3_per_atom": 19.96, "magnetic_order": "none", "formation_energy_with_spin_orbit_eV_per_atom": -0.912, "band_gap_with_spin_orbit_eV": 0.0, "states_at_fermi_level_with_spin_orbit_per_eV_per_atom": 0.47, "dimensions_of_bonding": 3, "is_polar": false, "nearest_neighbours_Å": {"Pt–Ge": 2.41, "Pt–Au": 2.66, "La–Pt": 3.27}, "neighbours": {"La": "8 Pt (4 at 3.27 and 4 at 3.44 Å), 2 Au at 3.35 Å and 6 Ge (2 at 3.35 and 4 at 3.39 Å) [1 more Ge at 3.92 Å]", "Pt1 and Pt2": "4 Ge at 2.54 Å, 4 Pt at 3.10 Å and 4 La at 3.44 Å", "Pt3": "3 Ge (1 at 2.41 and 2 at 2.66 Å), 2 Au at 2.66 Å and 4 La at 3.27 Å", "Au": "4 Pt at 2.66 Å, 4 Ge at 3.10 Å and 4 La at 3.35 Å [distorted cuboctahedron]", "Ge1": "4 Pt at 2.66 Å, 4 Au at 3.10 Å and 4 La at 3.35 Å [distorted cuboctahedron]", "Ge2": "5 Pt (1 at 2.41 and 4 at 2.54 Å) and 4 La at 3.39 Å [1 more La at 3.92 Å]"}, "lowest_mixture_of_other_formulas": [{"formula": "LaPt2Ge2", "space_group": "P2_1/c", "share_of_atoms": 0.686, "formation_energy_eV_per_atom": -1.045, "structure_is_from": "the Materials Project"}, {"formula": "La14Au51", "space_group": "P-6", "share_of_atoms": 0.128, "formation_energy_eV_per_atom": -0.712, "structure_is_from": "the Materials Project"}, {"formula": "La2Pt8Ge", "space_group": "Amm2", "share_of_atoms": 0.108, "formation_energy_eV_per_atom": -0.949, "structure_is_from": "OQMD"}, {"formula": "LaPt3Ge", "space_group": "P4mm", "share_of_atoms": 0.078, "formation_energy_eV_per_atom": -1.016, "structure_is_by_analogy": true}], "energy_above_that_mixture_meV_per_atom": 60}, "notes_on_the_results": {"notes": ["No lower state came from starting with parallel or opposed spins."]}, "run_times": {"relaxation_and_ground_state": ["The learned potential PET-MAD, first guess at the structure, which DFT may not use (10 atoms): 13 s on 4 vCPUs (Intel Xeon).", "Our DFT code, r²SCAN single point, 9 runs (10 atoms): from 12 s (192 k-points, light settings) to 28 s (432 k-points) on 4 vCPUs (AMD EPYC), summing to 2.8 min.", "Our DFT code, r²SCAN single point, 3 runs (20 atoms, spin-polarised, light settings): from 21 s (98 k-points) to 38 s (128 k-points) on 16 vCPUs (AMD EPYC), summing to 80 s.", "Our DFT code, r²SCAN relaxation (10 atoms, 196 k-points, 6 steps): 15 s on 16 vCPUs (AMD EPYC).", "Our DFT code, r²SCAN single point with band energies (10 atoms, 256 k-points, bands at 115 k-points): 12 s on 16 vCPUs (AMD EPYC).", "Our DFT code, r²SCAN single point with density of states (10 atoms, 147 k-points, 1,176-point k-mesh for the density of states): 10 s on 16 vCPUs (AMD EPYC).", "Our DFT code, r²SCAN+SOC single point with density of states (10 atoms, 147 k-points, 1,176-point k-mesh for the density of states): 43 s on 16 vCPUs (AMD EPYC).", "Together these used 55 vCPU-minutes."]}}